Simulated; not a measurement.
{"formula": "Ni5Ti(PO4)6", "space_group": "R3", "property": "magnetic ground state among collinear orders", "method": {"name": "r²SCAN+U (U = 2.4 eV on Ni and 1.4 eV on Ti)", "program": "dft", "known_error": "On oxides and halides with a U in our tests, it told rightly whether a magnet has a net moment or is an antiferromagnet in 158 of 184, missed measured ordered moments by 0.3 μB on average, and gave an order to 10 of 11 that really have none. Its competing phases and elements may have used any of our builds. Put on one zero, their energies agreed within 0.13 meV per atom in nine of ten, but about one magnetic run in fifty ended in another state."}, "notes": ["The moments are spins alone, and a site's is that within a sphere whose radius is about 0.4 of its atom's shortest bond.", "A label such as Ni1 counts that element's sites, in the structure's order."], "caution": "Some of these results are doubtful; see the notes after them.", "structure": {"cell": {"a": 8.495, "c": 20.28}, "sites": [["Ni", "3a", 0, 0, 0], ["Ni", "3a", 0, 0, 0.1398], ["Ni", "3a", 0, 0, 0.2798], ["Ni", "3a", 0, 0, 0.5017], ["Ni", "3a", 0, 0, 0.6417], ["Ti", "3a", 0, 0, 0.7856], ["P", "9b", 0.0009, 0.3006, 0.8917], ["P", "9b", 0.0384, 0.6704, 0.0591], ["O", "9b", -0.0118, 0.7965, 0.454], ["O", "9b", -0.009, 0.8218, 0.067], ["O", "9b", 0.0389, 0.2228, 0.9546], ["O", "9b", 0.0413, 0.1929, 0.5704], ["O", "9b", 0.1434, 0.6879, 0.9955], ["O", "9b", 0.1498, 0.4732, 0.499], ["O", "9b", 0.1539, 0.4931, 0.8784], ["O", "9b", 0.179, 0.7014, 0.3838]], "relaxed_in": "r²SCAN+U (U = 2.4 eV on Ni and 1.4 eV on Ti)", "starting_structure": "a calculated one from the Materials Project"}, "values": {"magnetic_order": "ferrimagnetic", "kind_of_order_is_decided_in_this_method": true, "net_moment_μB_per_formula_unit": 2.0, "magnetisation_T": 0.055, "site_moments_μB": {"Ni1": -1.49, "Ni2": -1.73, "Ni3": 1.85, "Ni4": -1.45, "Ni5": 1.76, "O1": 0.09, "O2": 0.03, "O3": 0.25, "O4": 0.07, "O5": 0.28, "O7": 0.05, "O8": 0.05}, "spin_polarisation_at_fermi_level_percent": -100, "whole_band_gap_of_the_insulating_spin_eV": 3.55, "list_of_orders": [{"order": "the ground state's order (spins opposed in none of the Ni1–Ni2 pairs at 2.82 Å, all of the Ni2–Ni3 pairs at 2.84 Å, all of the Ni4–Ni5 pairs at 2.85 Å and all of the Ni3–Ni4 pairs at 4.45 Å)", "energy_meV_per_magnetic_atom": -32}, {"order": "spins opposed in none of the Ni1–Ni2 pairs at 2.82 Å, all of the Ni2–Ni3 pairs at 2.84 Å, none of the Ni4–Ni5 pairs at 2.85 Å and all of the Ni3–Ni4 pairs at 4.45 Å", "energy_meV_per_magnetic_atom": -29}, {"order": "spins opposed in all of the Ni1–Ni2 pairs at 2.82 Å, none of the Ni2–Ni3 pairs at 2.84 Å, all of the Ni4–Ni5 pairs at 2.85 Å and all of the Ni3–Ni4 pairs at 4.45 Å", "energy_meV_per_magnetic_atom": -27}, {"order": "parallel spins", "energy_meV_per_magnetic_atom": 0}]}, "ground_state": {"method": "r²SCAN+U", "program": "dft", "energy_above_hull_meV_per_atom": 126}, "notes_on_the_results": {"notes": ["By their coarse meshes of k-points, the list's energies can be several meV off.", "The polarisation is averaged over about 0.1 eV, and is negative since it favours the minority spin.", "Spins are opposed in all of the Ni2–Ni3 pairs at 2.84 Å and in all of the Ni4–Ni5 pairs at 2.84 Å.", "This is the lowest state found from 43 collinear starts. The list's distances and energies, per Ni, are from rougher runs with fewer k-points, on the structure relaxed from parallel spins. With the two compared states relaxed and with the full k-points, this state lies 40 meV per Ni below parallel spins. The list leaves out further states, from −24 up.", "The Ni ions lie on a symmetry axis and, by a rough count from the net moment, may have their d level partly filled, and no run started from a Jahn–Teller distortion that alternates from ion to ion. So r²SCAN+U could have missed a gap that needs such a distortion, or an order of the orbitals or charges.", "The electrons with a U may settle in several states, and this is the lowest that a search found in this cell.", "The ground state's Fermi level lies about 0.6 eV below a gap of about 2.6 eV, with 4 holes between them for every 36 atoms. It is a half-metal, with its gap in the majority spin.", "The crystal comes out as a metal with its U, which suits insulators: a U favours moments, and an order of charges or orbitals that would open a gap can be missed."]}}